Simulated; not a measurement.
{"formula": "PtSi", "space_group": "Pnma", "property": "relaxed structure and ground state", "method": {"name": "PBE", "program": "VASP 6.6.1", "in_general": "The crystal is relaxed with density functional theory in VASP, a plane-wave PAW code, using PBE, a GGA functional, with spin. DFT starts from a learned potential's guess (PET-MAD or PET-OMat) where that lies near the starting structure, and from the starting structure too where the guess goes far. A few collinear magnetic orders are tried wherever a moment survives, and the relaxation keeps the starting symmetry unless such an order lowers it. All this is at 0 K, for perfectly ordered crystals, without zero-point energy, spin–orbit coupling, a Hubbard U or long-range dispersion forces. VASP gives the energies, forces and stresses, and our own optimiser moves the atoms and the cell, with the stress corrected for the finite cutoff."}, "values": {"volume_Å3_per_atom": 15.39, "density_g_per_cm3": 12.04, "formation_energy_eV_per_atom": -0.667, "band_gap_eV": 0.0, "magnetic_order": "none"}, "structure": {"cell": {"a": 5.663, "b": 3.628, "c": 5.99}, "sites": [["Pt", "4c", 0.0058, 0.25, 0.1937], ["Si", "4c", 0.3216, 0.25, 0.9171]], "relaxed_in": "PBE", "starting_structure": "a measured one from the Crystallography Open Database", "before_relaxation": {"space_group": "Pnma", "cell": {"a": 5.577, "b": 3.587, "c": 5.916}, "sites": [["Pt", "4c", 0.0044, 0.25, 0.1922], ["Si", "4c", 0.323, 0.25, 0.917]]}}, "measured": ["Measured at an unlisted temperature: a = 5.577 Å, b = 3.587 Å and c = 5.916 Å (Graeber et al., Acta Crystallographica B 29, 1991, 1973; COD 2106969). The relaxed volume is 4.0% larger. In the measured cell, the relaxed fractional coordinates put every atom within 0.02 Å of its measured place."], "notes_on_the_results": {"notes": ["Relaxed PtSi: space group Pnma, 8 atoms in the primitive cell, 15.39 Å³ per atom, 12.04 g/cm³", "Neighbours: Pt has 6 Si at 2.44 to 2.68 Å and 4 Pt (2 at 2.91 and 2 at 2.95 Å). Si has 6 Pt at 2.44 to 2.68 Å and 2 Si at 2.89 Å.", "Formation energy: −0.667 eV per atom, from fcc Pt (space group Fm-3m) and Si (space group Fd-3m).", "Magnetism: no moments. No lower state came from starting with parallel spins.", "Band gap (PBE): none, so it is a metal. Its electrons could fill whole bands, but these overlap the next by at least 1.65 eV. The density of states at the Fermi level, averaged over about 0.1 eV, is 0.24 per eV per atom."]}, "run_times": {"this_calculation": ["VASP, PBE single point, 4 runs (8 atoms): from 17 s (54 k-points, spin-polarised, light settings) to 42 s (400 k-points) on 16 vCPUs (AMD EPYC), summing to 2.0 min.", "The learned potential PET-OMat, finite-difference Hessian to precondition DFT's relaxation, 2 runs (8 atoms): 8 to 10 s each on 4 vCPUs.", "VASP, PBE relaxation, 2 runs (8 atoms): 96 s (160 k-points, 4 steps) and 98 s (400 k-points, 3 steps) on 16 vCPUs (AMD EPYC).", "VASP, PBE single point with band energies (8 atoms, 350 k-points, bands at 190 k-points): 75 s on 16 vCPUs (AMD EPYC).", "Together these used 1.8 vCPU-hours."]}}